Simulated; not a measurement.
{"series": "Crystals in Cmcm with 4 In, 2 Sr and 2 X in the primitive cell: Hall coefficients", "what_changes": "the element X, and at times its site or the structure's type", "about": "These values are gathered from the members' own records, and the series may have further members that aren't given here. A pair of members is compared in the methods that have both. The methods disagree on it if two put it in opposite orders, each by more than any stated margin, and it's otherwise too close to tell if one is within that margin. Signs are counted likewise. A percentage is null where the mean size is within the margin. Agreement between methods doesn't show that they're right.", "quantities": [{"quantity": "the mean weak-field Hall coefficient at 295 K, for equal mean free paths, in 1e-10 m³/C", "methods_and_checks": ["Plane-wave PAW DFT, on perfect crystals at zero pressure, some of which may really be disordered, or stable only at another pressure or temperature. The main method is r²SCAN. Every method takes the main one's 0 K lattice. The transport is semiclassical, and the scattering isn't calculated: all states are assumed to have equal paths. The mean is a third of the Hall tensor's trace, and is negative for electrons. Our Hall coefficients missed their lab check, which was fixed beforehand for equal paths. In 15 nonmagnetic compounds at room temperature, two of them silicides and none an aluminide, the main method's differed from the measured ones by a median 59%, with one sign wrong, and 5 of 14 elements' signs were wrong too. For equal times the compounds' differed by 57%, with no sign wrong. With the phonons' own scattering they differed by 39%, with no sign wrong, in the 14 that gave a value. Most of the measurements are of films or were read off figures, and three doubtful ones were left out. Other studies of three of our worst misses, which we looked for only afterwards, differ from those used by up to tenfold and lie nearer to ours, so these figures may overstate our errors up to twofold."], "members": [{"member": "SrPdIn2 (Cmcm)", "note": "In r²SCAN its bands' parts of the mean Hall coefficient for equal paths nearly cancel, so unequal scattering could change even its sign.", "r²SCAN": 1.19, "PBEsol": 0.296, "LAK": 1.17, "HSE06": 1.33, "r²SCAN with spin–orbit coupling": 1.16}, {"member": "SrIrIn2 (Cmcm)", "note": "In HSE06 the program warned of a possible lower state, with a gap or unpaired spins, though true metals can get that warning too. None was searched for. The mean Hall coefficient's sign depends on the scattering: r²SCAN's for equal paths is the opposite of that for equal times, and so may be wrong. In r²SCAN its bands' parts of the mean Hall coefficient for equal paths nearly cancel, so unequal scattering could change even its sign. In r²SCAN its ρλ differs 2.6-fold between directions, so a polycrystal's Hall coefficient can lie far from this mean.", "r²SCAN": -0.901, "PBEsol": -0.774, "LAK": -0.534, "HSE06": -1.67, "r²SCAN with spin–orbit coupling": -0.675}, {"member": "SrPtIn2 (Cmcm)", "r²SCAN": -1.97, "PBEsol": -2.13, "LAK": -2.07, "HSE06": -1.15, "r²SCAN with spin–orbit coupling": -1.72}], "agreement": {"margin": 0.05, "all methods": {"on_each_member's_sign": {"agree": 3, "disagree": 0}, "on_each_pair's_order": {"agree": 2, "disagree": 1}}, "PBEsol against r²SCAN": {"on_each_member's_sign": {"agree": 3, "disagree": 0}, "on_each_pair's_order": {"agree": 3, "disagree": 0}, "mean_difference": -0.309, "mean_absolute_difference_as_percent_of_the_mean_size": 29.1, "mean_absolute_difference_in_changes_between_members_as_percent_of_their_mean_size": 32.3}, "LAK against r²SCAN": {"on_each_member's_sign": {"agree": 3, "disagree": 0}, "on_each_pair's_order": {"agree": 3, "disagree": 0}, "mean_difference": 0.0823, "mean_absolute_difference_as_percent_of_the_mean_size": 12.0, "mean_absolute_difference_in_changes_between_members_as_percent_of_their_mean_size": 14.8}, "HSE06 against r²SCAN": {"on_each_member's_sign": {"agree": 3, "disagree": 0}, "on_each_pair's_order": {"agree": 2, "disagree": 1}, "mean_difference": 0.0637, "mean_absolute_difference_as_percent_of_the_mean_size": 42.6, "mean_absolute_difference_in_changes_between_members_as_percent_of_their_mean_size": 50.3}, "r²SCAN with spin–orbit coupling against r²SCAN": {"on_each_member's_sign": {"agree": 3, "disagree": 0}, "on_each_pair's_order": {"agree": 3, "disagree": 0}, "mean_difference": 0.149, "mean_absolute_difference_as_percent_of_the_mean_size": 12.5, "mean_absolute_difference_in_changes_between_members_as_percent_of_their_mean_size": 8.9}}}, {"quantity": "the mean weak-field Hall coefficient at 295 K, for equal relaxation times, in 1e-10 m³/C", "methods_and_checks": ["Plane-wave PAW DFT, on perfect crystals at zero pressure, some of which may really be disordered, or stable only at another pressure or temperature. The main method is r²SCAN. Every method takes the main one's 0 K lattice. The transport is semiclassical, and the scattering isn't calculated: all states are assumed to have equal times. The mean is a third of the Hall tensor's trace, and is negative for electrons. Our Hall coefficients missed their lab check, which was fixed beforehand for equal paths. In 15 nonmagnetic compounds at room temperature, two of them silicides and none an aluminide, the main method's differed from the measured ones by a median 59%, with one sign wrong, and 5 of 14 elements' signs were wrong too. For equal times the compounds' differed by 57%, with no sign wrong. With the phonons' own scattering they differed by 39%, with no sign wrong, in the 14 that gave a value. Most of the measurements are of films or were read off figures, and three doubtful ones were left out. Other studies of three of our worst misses, which we looked for only afterwards, differ from those used by up to tenfold and lie nearer to ours, so these figures may overstate our errors up to twofold."], "members": [{"member": "SrPdIn2 (Cmcm)", "note": "In r²SCAN its bands' parts of the mean Hall coefficient for equal paths nearly cancel, so unequal scattering could change even its sign.", "r²SCAN": 2.82, "PBEsol": 1.87, "LAK": 2.56, "HSE06": 2.53, "r²SCAN with spin–orbit coupling": 2.71}, {"member": "SrIrIn2 (Cmcm)", "note": "In HSE06 the program warned of a possible lower state, with a gap or unpaired spins, though true metals can get that warning too. None was searched for. The mean Hall coefficient's sign depends on the scattering: r²SCAN's for equal paths is the opposite of that for equal times, and so may be wrong. In r²SCAN its bands' parts of the mean Hall coefficient for equal paths nearly cancel, so unequal scattering could change even its sign. In r²SCAN its ρλ differs 2.6-fold between directions, so a polycrystal's Hall coefficient can lie far from this mean.", "r²SCAN": 0.563, "PBEsol": 0.269, "LAK": 0.671, "HSE06": 0.277, "r²SCAN with spin–orbit coupling": 1.58}, {"member": "SrPtIn2 (Cmcm)", "r²SCAN": -0.711, "PBEsol": -1.04, "LAK": -0.882, "HSE06": -0.651, "r²SCAN with spin–orbit coupling": -0.538}], "agreement": {"margin": 0.05, "all methods": {"on_each_member's_sign": {"agree": 3, "disagree": 0}, "on_each_pair's_order": {"agree": 3, "disagree": 0}}, "PBEsol against r²SCAN": {"on_each_member's_sign": {"agree": 3, "disagree": 0}, "on_each_pair's_order": {"agree": 3, "disagree": 0}, "mean_difference": -0.524, "mean_absolute_difference_as_percent_of_the_mean_size": 38.4, "mean_absolute_difference_in_changes_between_members_as_percent_of_their_mean_size": 18.6}, "LAK against r²SCAN": {"on_each_member's_sign": {"agree": 3, "disagree": 0}, "on_each_pair's_order": {"agree": 3, "disagree": 0}, "mean_difference": -0.108, "mean_absolute_difference_as_percent_of_the_mean_size": 13.2, "mean_absolute_difference_in_changes_between_members_as_percent_of_their_mean_size": 10.4}, "HSE06 against r²SCAN": {"on_each_member's_sign": {"agree": 3, "disagree": 0}, "on_each_pair's_order": {"agree": 3, "disagree": 0}, "mean_difference": -0.172, "mean_absolute_difference_as_percent_of_the_mean_size": 15.5, "mean_absolute_difference_in_changes_between_members_as_percent_of_their_mean_size": 9.9}, "r²SCAN with spin–orbit coupling against r²SCAN": {"on_each_member's_sign": {"agree": 3, "disagree": 0}, "on_each_pair's_order": {"agree": 3, "disagree": 0}, "mean_difference": 0.36, "mean_absolute_difference_as_percent_of_the_mean_size": 31.8, "mean_absolute_difference_in_changes_between_members_as_percent_of_their_mean_size": 31.9}}}, {"quantity": "the transverse magnetoresistance at 295 K, in 10 T and for a path of 10 nm, in %", "methods_and_checks": ["Plane-wave PAW DFT, on perfect crystals at zero pressure, some of which may really be disordered, or stable only at another pressure or temperature. The main method is r²SCAN. Every method takes the main one's 0 K lattice. The transport is semiclassical, and the scattering isn't calculated: all states are assumed to have equal paths. It's a mean over three axes at right angles, and has no lab check."], "members": [{"member": "SrPdIn2 (Cmcm)", "r²SCAN": 2.6, "PBEsol": 2.8, "LAK": 2.5, "HSE06": 2.8, "r²SCAN with spin–orbit coupling": 3.3}, {"member": "SrIrIn2 (Cmcm)", "note": "In HSE06 the program warned of a possible lower state, with a gap or unpaired spins, though true metals can get that warning too. None was searched for.", "r²SCAN": 2.3, "PBEsol": 2.5, "LAK": 2.3, "HSE06": 2.2, "r²SCAN with spin–orbit coupling": 2.0}, {"member": "SrPtIn2 (Cmcm)", "r²SCAN": 1.7, "PBEsol": 1.7, "LAK": 1.6, "HSE06": 2.0, "r²SCAN with spin–orbit coupling": 2.3}], "agreement": {"margin": 0.01, "all methods": {"on_each_member's_sign": {"agree": 3, "disagree": 0}, "on_each_pair's_order": {"agree": 2, "disagree": 1}}, "PBEsol against r²SCAN": {"on_each_member's_sign": {"agree": 3, "disagree": 0}, "on_each_pair's_order": {"agree": 3, "disagree": 0}, "mean_difference": 0.133, "mean_absolute_difference_as_percent_of_the_mean_size": 6.1, "mean_absolute_difference_in_changes_between_members_as_percent_of_their_mean_size": 22.2}, "LAK against r²SCAN": {"on_each_member's_sign": {"agree": 3, "disagree": 0}, "on_each_pair's_order": {"agree": 3, "disagree": 0}, "mean_difference": -0.0667, "mean_absolute_difference_as_percent_of_the_mean_size": 3.0, "mean_absolute_difference_in_changes_between_members_as_percent_of_their_mean_size": 11.1}, "HSE06 against r²SCAN": {"on_each_member's_sign": {"agree": 3, "disagree": 0}, "on_each_pair's_order": {"agree": 3, "disagree": 0}, "mean_difference": 0.133, "mean_absolute_difference_as_percent_of_the_mean_size": 9.1, "mean_absolute_difference_in_changes_between_members_as_percent_of_their_mean_size": 44.4}, "r²SCAN with spin–orbit coupling against r²SCAN": {"on_each_member's_sign": {"agree": 3, "disagree": 0}, "on_each_pair's_order": {"agree": 2, "disagree": 1}, "mean_difference": 0.333, "mean_absolute_difference_as_percent_of_the_mean_size": 24.2, "mean_absolute_difference_in_changes_between_members_as_percent_of_their_mean_size": 111.1}}}]}